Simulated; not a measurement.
{"formula": "In4Se3S", "space_group": "Pmn2_1", "property": "relaxed structure and formation energy", "method": {"name": "r²SCAN+rVV10", "program": "dft", "known_error": "On layered crystals in our tests, it missed measured formation enthalpies by 0.08 eV per atom and volumes by 1.9% on average. Its competing phases and elements may have used any of our builds. Put on one zero, their energies agreed within 0.13 meV per atom in nine of ten, but about one magnetic run in fifty ended in another state."}, "notes": ["A learned potential took the relaxation's first steps, and DFT finished it. No distortion of lower symmetry was looked for, except any that an order of spins or orbitals brings, so the crystal may be unstable against one.", "The hull is built from a list of measured and predicted phases of these elements, in the same method. Most of those were relaxed by a learned potential and then loosely by DFT, which in a few left the potential's cell as it was.", "A label such as In1 counts that element's sites, in the structure's order.", "The formation energy is relative to fcc In, trigonal Se and orthorhombic S₈.", "Our list of phases has no other structure of this formula, so none was compared."], "caution": "Some of these results are doubtful; see the notes after them.", "structure": {"cell": {"a": 8.095, "b": 9.687, "c": 6.522}, "sites": [["In", "2a", 0, 0.1158, 0], ["In", "2a", 0, 0.8678, 0.4914], ["In", "4b", 0.2222, 0.3385, 0.4427], ["Se", "2a", 0, 0.8589, 0.8934], ["Se", "4b", 0.2425, 0.2735, 0.892], ["S", "2a", 0, 0.1121, 0.3845]], "relaxed_in": "r²SCAN+rVV10", "before_relaxation": {"source": "a calculated one from the Alexandria database", "space_group": "Pmn2_1", "cell": {"a": 8.296, "b": 9.81, "c": 6.705}, "sites": [["In", "2a", 0, 0.1194, 0], ["In", "2a", 0, 0.8668, 0.4905], ["In", "4b", 0.224, 0.3311, 0.4459], ["Se", "2a", 0, 0.8639, 0.8872], ["Se", "4b", 0.2436, 0.2757, 0.8974], ["S", "2a", 0, 0.1091, 0.3777]]}}, "values": {"formation_energy_eV_per_atom": -0.528, "energy_above_hull_meV_per_atom": 139, "cohesive_energy_eV_per_atom": 3.25, "band_gap_eV": 0.82, "gap_is_direct": false, "least_direct_gap_eV": 1.28, "density_g_per_cm3": 4.73, "volume_Å3_per_atom": 31.97, "magnetic_order": "none", "dimensions_of_bonding": 2, "is_polar": true, "nearest_neighbours_Å": {"In–S": 2.47, "In–Se": 2.58}, "neighbours": {"In1": "1 S at 2.51 Å and 3 Se (1 at 2.58 and 2 at 2.59 Å) [InSSe₃ tetrahedron, angles 99 to 120°]", "In2": "1 S at 2.47 Å and 3 Se (2 at 2.58 and 1 at 2.62 Å) [InSSe₃ tetrahedron, angles 104 to 116°]", "In3": "1 S at 2.86 Å, 2 Se at 2.97 and 3.00 Å and 1 In at 3.60 Å [InSSe₂, with angles of 86, 88 and 90°]", "Se1": "4 In (1 at 2.58, 1 at 2.62 and 2 at 2.97 Å, the nearest two 104° apart)", "Se2": "3 In (1 at 2.58, 1 at 2.59 and 1 at 3.00 Å, the nearest two 103° apart)", "S": "4 In (1 at 2.47, 1 at 2.51 and 2 at 2.86 Å, the nearest two 107° apart)"}, "lowest_mixture_of_other_formulas": [{"formula": "InSe", "space_group": "R3m", "share_of_atoms": 0.75, "formation_energy_eV_per_atom": -0.654, "structure_is_from": "the Materials Project"}, {"formula": "InS", "space_group": "Pnnm", "share_of_atoms": 0.25, "formation_energy_eV_per_atom": -0.706, "structure_is_from": "the Materials Project"}], "energy_above_that_mixture_meV_per_atom": 139}, "notes_on_the_results": {"notes": ["In a separate calculation of its elastic constants at 0 K, a strain lowered the structure's energy, so it came out mechanically unstable. These values are for it undistorted.", "Through their 3 Se and 1 S, In1 and In2 each share corners with 10 In (In–S/Se–In 97 to 134°). Through its 2 Se and 1 S, In3 shares corners with 8 In (In–S/Se–In 78 to 134°).", "The strongest bonds, judged by their lengths, form layers, and the shortest contact between those is In–Se at 3.78 Å.", "No moments survive from a start with parallel spins.", "The band gap is indirect, from the zone-boundary point k = (0, 0, 0.5) to the zone-boundary point k = (0, 0.5, 0). The least direct gap lies at the zone-boundary point k = (0, 0.5, 0). Here k is in the reciprocal axes of the conventional cell.", "At its size, the gap in r²SCAN+rVV10 is typically 20 to 40% too narrow, by our tests, and can be under half the real one."]}, "run_times": {"relaxation_and_ground_state": ["The learned potential PET-MAD, first guess at the structure, which DFT may not use (16 atoms): 16 s on 4 vCPUs (AMD EPYC).", "r²SCAN+rVV10 single point (16 atoms, 24 k-points, spin-polarised): 54 s on 4 vCPUs (AMD EPYC).", "r²SCAN+rVV10 relaxation, 2 runs (16 atoms): 27 s (72 k-points, 2 steps) and 55 s (54 k-points, 10 steps) on 16 vCPUs (AMD EPYC).", "r²SCAN+rVV10 single point with band energies, 2 runs (16 atoms, 54 k-points): 22 s (bands at 8 k-points) and 30 s (bands at 73 k-points) on 16 vCPUs (AMD EPYC).", "Together these used 40 vCPU-minutes."]}}